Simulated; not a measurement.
{"material": "amorphous SiO₂/largely crystalline HfO₂ with an oxide layer of 75% Zr and 25% Ga", "family": "dipole layers between amorphous silica and largely crystalline hafnia", "design": {"dopant": "Ga", "codopant": "Zr", "share": 75}, "added_cations_1e14_per_cm2": {"Ga": 1.81, "Zr": 5.44}, "method": "Learned potentials made this structure. NEP89 quenched the two films, and PET-MAD relaxed them, and then, with every mass set to 25 u, melted the middle of the stack at 5000 K, held it at 3200 K for 4.5 ps, cooled it to 1400 K in 9 ps and then to 100 K, and relaxed it. r²SCAN at 500 eV (PAW, Γ point, dipole correction) then relaxed it for up to 12 steps, towards 0.12 eV/Å. Atoms tagged 0 stayed where the potentials put them, and those tagged 2 moved as one body. The undoped stacks' and crystalline oxides' values were calculated beforehand in the DFT code, with the same PAW files. A threshold shift is the vacuum step of a blank, which is the same stack with a layer of HfO₂, less this stack's.", "check_against_measurements": "This method missed its check: for six elements, differences between mean shifts were 0.32 V off, where 0.25 was allowed and predicting no change gives 0.44. That supports a large change's direction, and not its size. The other quantities are unchecked. No measured shift was compared for Ga. No measured shift was compared for Zr.", "limits": "There is no silicon channel, gate metal or fixed charge, and the layer was put at the interface by hand. The potentials have no explicit long-range electrostatics. PET-MAD's energies favour large dipoles more than r²SCAN's do, so it probably exaggerates differences between layers. The slab's free faces can set its gap. The melt's height is fixed by an assumed volume for each oxide, which the added thickness mostly repeats.", "note": "This is one small glass. Its step scatters from glass to glass by 0.6 to 1.2 V, depending on the layer, so only the mean of many is a prediction. A state's shares are as the DFT code divides it among the atoms, and another division would give other shares.", "zero_of_the_shifts": "The blank only adds HfO₂ to HfO₂, which should shift nothing, yet its vacuum step lies 0.26 ± 0.05 V from that of the stack with no layer, for an unknown cause. So the zero of these shifts is unsure by about that much, and those from the blank were mostly more negative than the measured ones. This layer's mean shift is negative from the blank and positive from the stack with no layer, so the calculation doesn't show which way it moves a threshold.", "threshold_shift_of_all_cells_V": {"mean": -0.152, "standard_error": 0.068, "cells": 128, "mean_from_the_stack_with_no_layer": 0.113}, "r2SCAN": {"vacuum_step_hafnia_less_silica_eV": -0.97, "slab_gap_eV": 3.726, "highest_filled_state_shares": {"Si": 0.0, "O": 0.95, "Hf": 0.05, "Zr": 0.0, "Ga": 0.0}, "lowest_empty_state_shares": {"Si": 0.01, "O": 0.31, "Hf": 0.09, "Zr": 0.59, "Ga": 0.0}, "threshold_shift_V": -0.558, "largest_force_left_eV_per_angstrom": 0.072, "dopants": {"Ga": {"effective_coordination_number": 3.94, "oxygen_bond_angstrom": 1.859, "share_of_its_oxygens_on_Si": 0.56, "share_of_its_oxygens_on_Hf": 0.22}, "Zr": {"effective_coordination_number": 5.37, "oxygen_bond_angstrom": 2.096, "share_of_its_oxygens_on_Si": 0.37, "share_of_its_oxygens_on_Hf": 0.59}}, "Si_O_Si_bridges": 41, "oxygens_on_one_Si": 14, "O_O_bonds": 0}, "structure_from_the_learned_potentials": {"cell_angstrom": [10.5, 10.5, 29.0], "elements": "Si O O O O O O O O O Si O Si O O Si Si Si O O O O Si O O O O O Si O O Si O O O Si Si O O O O O O O O Si O Si O O Si Si Si O Si Si Si Si O O Si O O Si O O O Si O O Si O O O Hf Hf Hf O O Hf Hf O O O O Hf O O O Hf O O Hf O O O Hf O O Hf Hf Hf O Hf O O O O Hf O Hf O O O Hf Hf O O O O Hf O Hf O Hf O O O O Hf O O O O O O O Hf O O O O Hf Hf O Zr O O O O O O Zr Zr Ga O Zr O Ga O O O O Zr Zr O O", "tags": "10111111100010110000100100100100111111000100100010111111100011001100011121121111111122221112121212122121122122222111212221212212122211211121122211111111111111111111111", "positions_angstrom": [[6.989, 4.392, 12.149], [1.604, 3.578, 8.687], [9.044, 1.556, 9.86], [10.495, 3.564, 10.792], [7.578, 5.886, 12.235], [8.082, 9.699, 9.883], [7.087, 7.417, 14.867], [5.437, 4.388, 11.711], [5.514, 9.475, 10.546], [5.848, 6.997, 9.05], [1.526, 3.075, 7.154], [8.261, 9.441, 5.422], [9.17, 2.64, 11.081], [1.726, 1.472, 7.088], [9.728, 7.377, 11.966], [0.708, 7.99, 11.902], [8.939, 3.014, 6.069], [4.393, 4.19, 7.096], [9.164, 0.213, 7.546], [5.529, 4.785, 6.037], [4.37, 1.355, 10.334], [5.599, 0.946, 6.251], [9.341, 0.075, 5.928], [2.036, 8.559, 15.435], [7.541, 5.536, 7.607], [2.897, 3.779, 6.49], [3.632, 3.329, 15.373], [0.413, 10.182, 5.666], [8.28, 0.438, 8.866], [1.439, 7.202, 13.189], [4.138, 5.215, 8.328], [7.196, 8.347, 6.055], [2.688, 4.247, 10.888], [7.359, 8.379, 11.934], [1.136, 7.87, 10.298], [8.369, 6.658, 15.52], [2.101, 8.644, 9.219], [7.314, 3.792, 13.663], [1.435, 9.415, 7.906], [3.192, 10.084, 6.018], [8.231, 4.339, 5.365], [9.243, 2.261, 12.719], [5.116, 2.912, 7.791], [6.744, 0.899, 8.581], [8.306, 6.801, 9.86], [7.1, 5.345, 6.047], [7.702, 2.66, 7.092], [7.386, 6.855, 8.551], [2.906, 9.703, 10.137], [7.171, 6.848, 5.367], [1.528, 3.301, 10.291], [4.302, 6.556, 9.197], [3.353, 1.524, 11.61], [7.816, 3.557, 11.033], [4.372, 10.318, 9.819], [8.244, 7.123, 11.449], [6.995, 9.71, 11.113], [1.708, 10.411, 6.65], [7.702, 8.119, 7.584], [9.097, 1.572, 5.277], [3.58, 4.841, 14.69], [5.404, 0.06, 17.446], [4.488, 10.1, 8.247], [6.295, 1.896, 7.389], [3.186, 7.582, 8.625], [3.55, 0.198, 12.508], [5.653, 8.899, 6.072], [4.717, 10.113, 6.638], [10.487, 3.394, 6.58], [1.911, 1.844, 10.91], [3.912, 4.977, 11.64], [4.047, 6.343, 10.781], [4.632, 5.925, 23.723], [0.871, 6.079, 19.921], [6.328, 3.868, 15.977], [6.07, 9.428, 22.196], [10.335, 5.072, 18.463], [5.487, 4.627, 17.733], [7.126, 2.856, 17.53], [8.977, 1.995, 17.498], [2.072, 7.715, 19.486], [3.494, 10.017, 19.129], [6.234, 2.394, 20.033], [8.544, 5.828, 19.068], [2.19, 5.927, 23.672], [0.82, 2.427, 22.191], [9.882, 9.427, 23.723], [4.956, 0.678, 21.905], [6.216, 5.924, 20.038], [5.241, 0.565, 19.373], [9.234, 8.56, 19.302], [10.204, 7.677, 21.908], [4.934, 6.379, 18.45], [4.957, 7.676, 21.91], [1.415, 9.046, 17.832], [10.206, 4.178, 21.907], [9.929, 9.333, 17.738], [2.19, 2.427, 23.664], [3.466, 7.661, 17.97], [8.736, 4.175, 23.3], [6.073, 2.427, 22.201], [7.204, 4.034, 19.372], [9.882, 5.926, 23.723], [7.581, 7.623, 19.644], [1.135, 9.409, 20.182], [4.956, 4.176, 21.909], [2.232, 0.674, 21.709], [1.894, 4.149, 18.06], [0.821, 5.928, 22.197], [2.19, 9.43, 23.67], [3.484, 4.174, 23.297], [7.441, 2.43, 23.679], [7.484, 4.172, 21.716], [3.361, 0.219, 15.072], [2.832, 3.82, 19.791], [1.021, 6.868, 15.244], [7.484, 0.682, 21.716], [1.194, 2.554, 20.098], [7.483, 7.676, 21.715], [4.631, 9.426, 23.72], [3.484, 0.675, 23.294], [9.076, 3.329, 19.071], [6.07, 5.926, 22.199], [10.249, 3.545, 16.756], [3.485, 7.675, 23.298], [7.44, 9.43, 23.67], [6.226, 9.407, 20.065], [2.234, 4.178, 21.71], [9.654, 6.015, 14.653], [8.735, 7.676, 23.299], [9.884, 2.425, 23.72], [10.204, 0.676, 21.905], [0.345, 6.427, 17.138], [4.242, 7.923, 13.284], [4.631, 2.424, 23.723], [3.796, 2.592, 12.75], [2.278, 1.238, 17.304], [1.806, 0.726, 19.385], [7.441, 5.928, 23.672], [10.423, 0.777, 18.319], [8.629, 2.174, 15.39], [2.233, 7.676, 21.714], [0.821, 9.427, 22.195], [8.736, 0.676, 23.299], [3.415, 5.194, 13.16], [1.792, 2.957, 16.438], [5.028, 5.487, 15.148], [7.234, 10.225, 14.72], [1.056, 9.479, 12.404], [3.504, 5.808, 19.731], [5.836, 2.125, 14.871], [7.84, 5.203, 16.098], [7.45, 1.397, 13.754], [3.347, 9.611, 16.914], [4.117, 1.682, 14.306], [7.059, 0.554, 12.002], [2.747, 9.187, 13.541], [4.898, 8.542, 15.928], [5.286, 7.322, 14.566], [8.252, 0.026, 17.307], [2.33, 5.441, 15.508], [6.495, 7.663, 17.952], [3.685, 2.059, 19.535], [9.616, 3.674, 14.521], [6.8, 9.3, 16.386], [8.91, 8.018, 16.339], [0.927, 3.072, 14.551]]}, "structure_after_r2SCAN": {"cell_angstrom": [10.5, 10.5, 29.0], "elements": "Si O O O O O O O O O Si O Si O O Si Si Si O O O O Si O O O O O Si O O Si O O O Si Si O O O O O O O O Si O Si O O Si Si Si O Si Si Si Si O O Si O O Si O O O Si O O Si O O O Hf Hf Hf O O Hf Hf O O O O Hf O O O Hf O O Hf O O O Hf O O Hf Hf Hf O Hf O O O O Hf O Hf O O O Hf Hf O O O O Hf O Hf O Hf O O O O Hf O O O O O O O Hf O O O O Hf Hf O Zr O O O O O O Zr Zr Ga O Zr O Ga O O O O Zr Zr O O", "tags": "10111111100010110000100100100100111111000100100010111111100011001100011121121111111122221112121212122121122122222111212221212212122211211121122211111111111111111111111", "positions_angstrom": [[6.966, 4.358, 12.091], [1.604, 3.578, 8.687], [9.066, 1.547, 9.827], [10.46, 3.602, 10.754], [7.61, 5.83, 12.213], [8.079, 9.67, 9.849], [7.083, 7.329, 14.696], [5.423, 4.424, 11.632], [5.474, 9.456, 10.52], [5.848, 6.997, 9.05], [1.526, 3.075, 7.154], [8.261, 9.441, 5.422], [9.153, 2.646, 11.025], [1.726, 1.472, 7.088], [9.681, 7.44, 11.946], [0.687, 7.966, 11.826], [8.939, 3.014, 6.069], [4.393, 4.19, 7.096], [9.164, 0.213, 7.546], [5.529, 4.785, 6.037], [4.331, 1.367, 10.258], [5.599, 0.946, 6.251], [9.341, 0.075, 5.928], [2.081, 8.456, 15.258], [7.541, 5.536, 7.607], [2.897, 3.779, 6.49], [3.692, 3.284, 15.253], [0.413, 10.182, 5.666], [8.28, 0.438, 8.866], [1.431, 7.132, 13.055], [4.138, 5.215, 8.328], [7.196, 8.347, 6.055], [2.654, 4.258, 10.854], [7.279, 8.327, 11.876], [1.101, 7.843, 10.226], [8.349, 6.564, 15.366], [2.096, 8.627, 9.191], [7.248, 3.719, 13.591], [1.435, 9.415, 7.906], [3.192, 10.084, 6.018], [8.231, 4.339, 5.365], [9.239, 2.24, 12.635], [5.116, 2.912, 7.791], [6.744, 0.899, 8.581], [8.316, 6.772, 9.846], [7.1, 5.345, 6.047], [7.702, 2.66, 7.092], [7.386, 6.855, 8.551], [2.887, 9.673, 10.138], [7.171, 6.848, 5.367], [1.491, 3.315, 10.277], [4.3, 6.568, 9.168], [3.333, 1.562, 11.534], [7.782, 3.531, 10.962], [4.341, 10.313, 9.807], [8.217, 7.099, 11.432], [6.966, 9.669, 11.052], [1.708, 10.411, 6.65], [7.702, 8.119, 7.584], [9.097, 1.572, 5.277], [3.588, 4.803, 14.596], [5.356, -0.022, 17.245], [4.488, 10.1, 8.247], [6.295, 1.896, 7.389], [3.198, 7.597, 8.579], [3.577, 0.251, 12.452], [5.653, 8.899, 6.072], [4.717, 10.113, 6.638], [10.487, 3.394, 6.58], [1.868, 1.849, 10.875], [3.889, 4.987, 11.577], [3.997, 6.362, 10.737], [4.552, 5.83, 23.477], [0.802, 5.964, 19.723], [6.262, 3.772, 15.777], [5.99, 9.333, 21.951], [10.268, 4.973, 18.276], [5.401, 4.509, 17.536], [7.092, 2.78, 17.303], [8.936, 1.892, 17.322], [1.995, 7.605, 19.231], [3.44, 9.944, 18.921], [6.177, 2.307, 19.796], [8.475, 5.733, 18.842], [2.11, 5.832, 23.426], [0.74, 2.332, 21.946], [9.802, 9.331, 23.477], [4.876, 0.582, 21.66], [6.137, 5.843, 19.796], [5.188, 0.484, 19.162], [9.166, 8.45, 19.118], [10.125, 7.582, 21.663], [4.867, 6.278, 18.206], [4.877, 7.581, 21.664], [1.362, 8.974, 17.587], [10.126, 4.082, 21.661], [9.874, 9.258, 17.581], [2.11, 2.332, 23.419], [3.429, 7.599, 17.752], [8.656, 4.08, 23.054], [5.993, 2.331, 21.956], [7.146, 3.95, 19.144], [9.802, 5.831, 23.477], [7.499, 7.536, 19.413], [1.061, 9.304, 19.928], [4.876, 4.08, 21.663], [2.152, 0.579, 21.464], [1.86, 4.082, 17.859], [0.741, 5.832, 21.951], [2.11, 9.335, 23.424], [3.404, 4.079, 23.052], [7.361, 2.334, 23.433], [7.404, 4.077, 21.47], [3.289, 0.18, 14.93], [2.796, 3.735, 19.577], [1.032, 6.794, 15.112], [7.404, 0.587, 21.47], [1.138, 2.484, 19.854], [7.403, 7.581, 21.469], [4.551, 9.331, 23.475], [3.404, 0.58, 23.049], [9.014, 3.239, 18.88], [5.99, 5.83, 21.953], [10.226, 3.468, 16.582], [3.405, 7.58, 23.053], [7.361, 9.335, 23.424], [6.155, 9.298, 19.824], [2.154, 4.083, 21.465], [9.657, 5.937, 14.521], [8.655, 7.581, 23.053], [9.804, 2.33, 23.474], [10.125, 0.581, 21.659], [0.347, 6.361, 17.001], [4.257, 7.916, 13.069], [4.551, 2.329, 23.478], [3.786, 2.639, 12.652], [2.228, 1.178, 17.119], [1.752, 0.646, 19.176], [7.361, 5.832, 23.426], [10.382, 0.691, 18.132], [8.69, 2.038, 15.236], [2.153, 7.581, 21.469], [0.741, 9.332, 21.949], [8.656, 0.581, 23.054], [3.386, 5.213, 13.088], [1.793, 2.9, 16.26], [5.036, 5.463, 15.01], [7.296, 10.099, 14.556], [1.051, 9.45, 12.337], [3.436, 5.738, 19.496], [5.828, 1.97, 14.729], [7.818, 5.104, 15.926], [7.473, 1.295, 13.658], [3.313, 9.548, 16.736], [4.109, 1.594, 14.134], [7.037, 0.54, 11.887], [2.772, 9.151, 13.407], [4.875, 8.506, 15.68], [5.294, 7.277, 14.342], [8.193, -0.061, 17.156], [2.351, 5.39, 15.433], [6.433, 7.56, 17.708], [3.643, 1.982, 19.326], [9.619, 3.63, 14.424], [6.761, 9.201, 16.215], [8.882, 7.917, 16.194], [0.953, 3.115, 14.375]]}, "run_times": ["melt and quench of 2 cells with the learned potential PET-MAD, 64 runs (167 atoms): 3,161 to 8,061 s each on 4 vCPUs (AMD EPYC).", "r²SCAN relaxation, 128 runs (167 atoms): 102 to 1,540 s each on 16 vCPUs (AMD EPYC, Intel Xeon).", "HSE06 single point, 4 runs (167 atoms): 429 to 644 s each on 16 vCPUs (AMD EPYC)."]}